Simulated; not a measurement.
{"formula": "YNiSb0.486Bi0.514", "space_group": "F-43m", "property": "random alloy", "of": {"alloy": "YNiSb1-xBix", "x": 0.514}, "method": {"name": "r²SCAN on a special quasirandom cell of 105 atoms, at 0 K and without the entropy of mixing; the gap is HSE06's without spin–orbit coupling, self-consistent on one k-point, plus what a dense mesh adds in the end members, and with degenerate band edges averaged", "program": "The DFT code, and icet 4.0 for the arrangement", "known_error": "In our tests on eight compounds of Cr, Fe, Co or Ni without moments, HSE06's gap was always wider than the measured one, by 0.5 to 2.3 eV, about as much as it lay above plain r²SCAN's; in 15 alloys, mostly of tetrahedral semiconductors, its bowing was 0.2 eV off on average."}, "notes": ["The distances are means over each shared site's 4 nearest atoms."], "structure": {"cell": {"a": 6.391}, "sites": [["Y", "4a", 0, 0, 0], ["Ni", "4c", 0.25, 0.25, 0.25], [{"Sb": 0.486, "Bi": 0.514}, "4b", 0.5, 0.5, 0.5]], "relaxed_in": "r²SCAN", "starting_structure": "one between the relaxed YNiSb and YNiBi, both begun in the structure of YNiSb, which is a measured one from the Crystallography Open Database"}, "values": {"band_gap_eV": 0.37, "band_gap_with_spin_orbit_eV": 0.3, "gap_type": "indirect", "valence_top_at": "Γ", "conduction_bottom_at": "X", "bowing_at_this_x_eV": 0.01, "end_members_gaps_in_this_structure_eV": {"YNiSb": 0.44, "YNiBi": 0.31}, "mixing_energy_meV_per_atom": 1.1, "interaction_parameter_eV_per_shared_site": 0.013, "formation_energy_eV_per_atom": -0.868, "density_g_per_cm3": 7.99, "volume_Å3_per_atom": 21.76, "volume_above_vegards_law_percent": 0.0, "mean_nearest_neighbour_distances_Å": {"Ni–Sb": 2.74, "Ni–Bi": 2.8}}, "ground_state": {"method": "r²SCAN", "program": "dft", "energy_above_hull_meV_per_atom": 1}, "notes_on_the_results": {"notes": ["The gap with spin–orbit coupling is HSE06's, less the 0.07 eV that the coupling takes from r²SCAN's gap in this cell.", "The structure is the supercell's average, in YNiSb's symmetry, and the atoms lie up to 0.08 Å from its sites. A learned potential took the relaxation's first steps, and DFT finished it.", "The formation energy is relative to hcp Y (ferromagnetic in r²SCAN, unlike the real metal; the moments lower that metal by about 40 meV per Y atom), ferromagnetic fcc Ni, rhombohedral Bi and rhombohedral Sb."]}, "run_times": {"this_property": ["r²SCAN single point, 4 runs (3 atoms): from 4 s (6×6×6 k-mesh) to 7 s (5×5×5 k-mesh, spin-polarised) on 4 vCPUs (AMD EPYC), summing to 22 s.", "r²SCAN relaxation (3 atoms, 7×7×7 k-mesh, 4 steps): 6 s on 4 vCPUs (AMD EPYC).", "r²SCAN single point with band energies, 3 runs (3 atoms, 7×7×7 k-mesh): from 5 s (bands at 11 k-points) to 7 s (bands at 73 k-points) on 4 vCPUs (AMD EPYC), summing to 17 s.", "r²SCAN+SOC single point with band energies (3 atoms, 6×6×6 k-mesh, bands at 10 k-points): 8 s on 4 vCPUs (AMD EPYC).", "The learned potential PET-OMat, first guess at the structure, which DFT may not use (3 atoms): 10 s on 4 vCPUs (AMD EPYC).", "r²SCAN single point, 6 runs (3 atoms): from 5 s (6×6×6 k-mesh, light settings) to 13 s (280 k-points) on 4 vCPUs (AMD EPYC), summing to 45 s.", "r²SCAN relaxation (3 atoms, 7×7×7 k-mesh, 4 steps): 7 s on 4 vCPUs (AMD EPYC).", "r²SCAN relaxation (105 atoms, 2×2×2 k-mesh, 4 steps): 2.7 min on 16 vCPUs (AMD EPYC).", "r²SCAN single point with band energies, 4 runs (3 atoms): from 5 s (7×7×7 k-mesh, bands at 5 k-points) to 7 s (35 k-points, bands at 2 k-points) on 4 vCPUs (AMD EPYC), summing to 25 s.", "r²SCAN single point with band energies (105 atoms, 1 k-point, bands at 4 k-points): 45 s on 16 vCPUs (AMD EPYC).", "The learned potential PET-MAD, relaxations of the shaken end members, with the choice of their supercell (105 atoms): 34 s on 4 vCPUs (AMD EPYC).", "HSE06 single point with band energies, 4 runs (3 atoms, bands at 2 k-points): from 9 s (35 k-points) to 14 s (6×6×6 k-mesh) on 16 vCPUs (AMD EPYC), summing to 46 s.", "icet and the learned potential PET-MAD, search for a special quasirandom structure, and its relaxation to start DFT from (105 atoms): 34 s on 4 vCPUs (AMD EPYC).", "r²SCAN+SOC single point with band energies, 2 runs (3 atoms, 35 k-points, bands at 2 k-points): 8 to 11 s each on 4 vCPUs (AMD EPYC).", "r²SCAN+SOC single point with band energies (105 atoms, 1 k-point, bands at 2 k-points): 3.1 min on 16 vCPUs (AMD EPYC).", "HSE06 single point with unfolded bands (105 atoms, 1 k-point, bands at 2 k-points): 52 min on 32 vCPUs (AMD EPYC).", "Together these used 30 vCPU-hours.", "Of these, the runs added for a random alloy's supercell (methods run: r²SCAN, a learned potential, HSE06, r²SCAN+SOC) used 30 vCPU-hours.", "A calculation may also rest on runs that weren't added for it.", "Its runs, timed or not, include those on its pure end members."]}}